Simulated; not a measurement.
{"formula": "RbNbB2O6", "space_group": "Pmn2_1", "property": "spontaneous polarisation and its reversal", "method": {"name": "r²SCAN, by the Berry phase along a path from a relaxed non-polar structure, at 0 K", "program": "The DFT code, with our own scripts for that structure, the path, the branch and the barrier", "known_error": "The error of these figures isn't known, since our tests against measurement counted no such run."}, "notes": ["Of six far references that were found, DFT was given only the two that a learned potential, PET-OMat, chose after relaxing each itself. No value here is the potential's.", "References were sought only in the crystal's primitive cell. An antipolar order that needs a larger cell wasn't tried, and could lie far lower, even below the crystal.", "The search can miss a real ferroelectric, as in our tests it did NaNO₂, which reverses by turning its groups.", "The remaining notes are on the crystal's structure and ground state.", "In a wide-gap oxide of Ti, V, Nb, Ta, Mo or W, the gap in r²SCAN is typically 0 to 15% below the measured edge of absorption, by our tests."], "caution": "Some of these results are doubtful; see the notes after them.", "structure": {"cell": {"a": 7.482, "b": 3.971, "c": 9.471}, "sites": [["Rb", "2a", 0, 0.0467, 0], ["Nb", "2a", 0, 0.3229, 0.3962], ["B", "4b", 0.1652, 0.5172, 0.6837], ["O", "2a", 0, 0.5483, 0.7515], ["O", "2a", 0, 0.8714, 0.3972], ["O", "4b", 0.1811, 0.3862, 0.5525], ["O", "4b", 0.1906, 0.368, 0.2555]], "relaxed_in": "r²SCAN", "starting_structure": "a calculated one from the Materials Cloud three-dimensional crystals database, as copied in the data set Massive Atomic Diversity"}, "values": {"spontaneous_polarisation_μC_per_cm2": null, "switching_barrier_upper_bound_meV_per_atom": null, "polar_well_depth_upper_bound_meV_per_atom": null, "ideal_switching_field_upper_bound_MV_per_cm": null}, "ground_state": {"method": "r²SCAN", "program": "dft", "energy_above_hull_meV_per_atom": 0, "magnetic_order": "none"}, "notes_on_the_results": {"notes": ["This run failed a check, so its figures are only in these notes, as calculated, and aren't given as values. The route that was found is so long and so high that it says little of the crystal's own polarisation.", "The polarisation came out as 49.1 μC/cm², along −c. The polarisation is the change from the reference, a non-polar structure halfway to the reversed crystal, on the one branch that the Berry phase follows over 11 points of a path from there to the crystal, which are interpolated and not relaxed. It is the charge that this route carries, and one that moves other atoms, or turns whole molecules, can give another size or the opposite sign.", "Relaxed with its symmetry held, the reference has space group P2_1/m, and came out 321 meV per atom above the crystal.", "With its own axes and origin, it has a = 3.832 Å, b = 9.967 Å, c = 7.512 Å and beta = 90.57°, with Rb at 2e (0.4171, 0.25, 0.2868), Nb at 2e (0.902, 0.25, 0.7757), B at 2a (0, 0, 0), B at 2c (0, 0, 0.5), O at 2e (0.4102, 0.25, 0.734), O at 2e (0.9108, 0.25, 0.0107), O at 4f (0.0758, 0.5265, 0.1607) and O at 4f (0.0973, 0.6195, 0.4802).", "From the reference to the crystal, the crystal's sites move along the polarisation by Rb −0.37, Nb +0.61, B +0.26, O1 −0.64, O2 +0.60, O3 −0.25 and O4 +0.27 Å, measured from the mean of the O atoms. The largest shift in any direction is 1.06 Å, of O.", "Barrier to reversal: at most 372 meV per atom, at 59% of the way from the crystal to the reference. The points between the two are interpolated and not relaxed, so the hump may be far smaller or absent on a better path, and another route could be easier. Without the hump, the barrier would be the reference's own height.", "Ideal switching field: at most 233 MV/cm, from the path's steepest slope of the energy against the polarisation, with the whole crystal turning over at once. Real crystals switch at far lower fields, by moving the walls between domains, if they don't break down first.", "The path has a gap at every point that was calculated, and the reference's is 2.90 eV.", "Another reference, in space group P4/nmm, lies 775 meV per atom above the crystal. It gives no polarisation, since it has no gap, or one under 0.15 eV, in r²SCAN (whose gaps are usually too narrow).", "The search found only far references, which take a large shear, or a shift of over 1.2 Å for some atom or 0.56 Å as a root mean square. A real crystal may well not switch by so long a route.", "A path with a barrier of over 300 meV per atom doesn't show that a field could reverse the crystal."]}, "run_times": {"this_property": ["The learned potential PET-OMat, screening of polarisation-switching paths (20 atoms, 6 paths): 43 s on 4 vCPUs (Intel Xeon).", "r²SCAN relaxation, 3 runs (20 atoms): from 10 s (36 k-points, 11 steps) to 15 s (175 k-points, 6 steps) on 16 vCPUs (AMD EPYC), summing to 39 s.", "r²SCAN relaxation (20 atoms, 36 k-points, 14 steps): 55 s on 4 vCPUs (Intel Xeon).", "r²SCAN single point (20 atoms, 144 k-points): 8 s on 16 vCPUs (AMD EPYC).", "r²SCAN single point with band energies, 2 runs (20 atoms, 36 k-points): 6 s (bands at 30 k-points) and 8 s (bands at 91 k-points) on 16 vCPUs (AMD EPYC).", "r²SCAN single point with Berry-phase polarisation, 11 runs (20 atoms, 84 k-points): 22 to 41 s each on 4 vCPUs (Intel Xeon), summing to 5.8 min.", "Together these used 46 vCPU-minutes."]}}